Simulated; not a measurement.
{"formula": "BaSiP2", "space_group": "I-42d", "property": "orbital make-up of the electronic states", "method": {"name": "r²SCAN+rVV10, with Löwdin's projections of the states", "program": "our DFT code", "known_error": "In our tests on 61 crystals, our DFT code and VASP agreed within 0.05 eV on a centre and 1 point on a share nine times in ten, but another choice of orbitals often changes a share by 10 to 60% of itself, and typically moves a centre by 0.1 eV, or by 0.3 for an early metal's d and 0.7 for a metal's p."}, "notes": ["Our DFT code projects the states on free atoms' orbitals, made orthogonal by Löwdin's method, and our own script averages over energy, so counts and shares are approximate.", "A shell's centre is the mean energy of the middle 80% of its filled states, over all its element's atoms, and its marks are the means around their 10% and 90% points. Its count includes its share of the bonds, so a formally empty shell has one too.", "Energies are from the valence-band top, and states are counted down to −17 eV. A shell may have gaps between its marks, so its centre is a mean and needn't be a level. Weight in a distant band can pull a mark far out, and the centre too.", "The shares of the highest filled and the lowest empty state are means over any states that are degenerate with them. Those within 0.3 eV can differ, since a flatter band nearby can outweigh that state.", "The rest of the states lies in shells that aren't named, such as most elements' outer s, or in no orbital, as between the atoms. Most metals' empty p shells aren't projected on, so their neighbours' counts and shares take in part of that weight.", "The empty d shell of Ba is projected on for the shares, and not for the counts.", "The d shell of Ba is wide enough to take in part of the neighbours' states, so its weight in the filled states can be too high.", "These states are calculated without spin–orbit coupling, which would split Ba 5p."], "caution": "The crystal's structure or ground state is in some doubt; see the notes after the results.", "values": {"filled_shells": {"Ba 5p": {"electrons_per_atom": 6.0, "centre_eV": -13.41, "lower_mark_eV": -13.8, "upper_mark_eV": -12.4}, "Si 3p": {"electrons_per_atom": 2.5, "centre_eV": null, "lower_mark_eV": null, "upper_mark_eV": -2.0}, "P 3p": {"electrons_per_atom": 4.2, "centre_eV": -2.57, "lower_mark_eV": -6.7, "upper_mark_eV": -1.0}}, "shares_within_0.3_eV_of_the_valence_band_top_percent": {"P 3p": 90, "Ba 5d": 3, "Si 3p": 1, "the rest": 6}, "shares_within_0.3_eV_of_the_conduction_band_bottom_percent": {"Ba 5d": 42, "Si 3p": 24, "P 3p": 19, "the rest": 15}, "shares_of_the_highest_filled_state_percent": {"P 3p": 93, "Ba 5d": 3, "the rest": 4}, "shares_of_the_lowest_empty_state_percent": {"Ba 5d": 42, "Si 3p": 26, "P 3p": 17, "the rest": 15}}, "structure": {"cell": {"a": 7.07, "c": 7.798}, "sites": [["Ba", "4a", 0, 0, 0], ["Si", "4b", 0, 0, 0.5], ["P", "8d", 0.355, 0.25, 0.125]], "relaxed_in": "r²SCAN+rVV10", "starting_structure": "a calculated one from the Alexandria database"}, "ground_state": {"method": "r²SCAN+rVV10", "program": "our DFT code", "energy_above_hull_meV_per_atom": 38, "magnetic_order": "none"}, "notes_on_the_results": {"notes": ["Part of Si 3p lies far down, among the s bands, which pull its lower mark down to −10.9 eV, and can pull its centre too, which comes out at −5.61 eV, so neither is given as a value.", "The highest energy at which Ba 5p holds most of the states is −13.08 eV, with no empty range between that and the next filled states.", "The remaining notes are on the crystal's structure and ground state.", "The crystal lies 38 meV per atom above another structure of this formula, one from Alexandria in space group C2/c.", "At its size, the gap in r²SCAN+rVV10 is typically 20 to 40% too narrow, by our tests, and can be under half the real one."]}, "run_times": {"this_property": ["Our DFT code, r²SCAN+rVV10 single point with density of states, 2 runs (8 atoms, 6×6×6 k-mesh, 11×11×11 k-mesh for the density of states): 14 to 17 s each on 16 vCPUs (AMD EPYC).", "Of these, the runs added for the analysis of the shells (methods run: r²SCAN+rVV10) used 3.7 vCPU-minutes.", "Of these, the runs added for the analysis of the band edges (methods run: r²SCAN+rVV10) used 4.5 vCPU-minutes.", "A calculation may also rest on runs that weren't added for it."]}}